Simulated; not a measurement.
{"formula": "K3Mg2NiF9", "space_group": "P-3m1", "property": "Bader charges", "method": {"name": "r²SCAN+U (U = 2.4 eV on Ni), with Bader's analysis of the density", "program": "our DFT code", "known_error": "In our tests on over 100 crystals, our DFT code's and VASP's mean charges of an element differed by 0.01 e in the median, and by about 0.3 e at most, in perchlorates, where our DFT code's match a calculation with all the electrons."}, "notes": ["A Bader charge is not an oxidation state: in a salt it's usually smaller, and in an alloy it also counts how the atoms share the space.", "Our own script averages the atoms' charges, and gives any maximum of the density on a bond between two like atoms of a non-metal or metalloid to those atoms.", "The remaining notes are on the crystal's structure and ground state.", "In our tests on five chlorides and bromides, the gap in r²SCAN with a U was up to 1.5 eV too narrow. We have tested no fluoride, whose gap may be several eV too narrow.", "r²SCAN+U can choose the wrong magnetic order, or give one to a crystal that really has none."], "caution": "The crystal's structure or ground state is in some doubt; see the notes after the results.", "values": {"mean_charges_e": {"K": 0.89, "Mg": 1.79, "Ni": 1.5, "F": -0.86}, "mean_basin_volumes_Å3": {"K": 17.0, "Mg": 4.4, "Ni": 8.5, "F": 13.6}}, "structure": {"cell": {"a": 5.643, "c": 6.913}, "sites": [["K", "1a", 0, 0, 0], ["K", "2d", "1/3", "2/3", 0.3365], ["Mg", "2d", "1/3", "2/3", 0.8361], ["Ni", "1b", 0, 0, 0.5], ["F", "3e", 0.5, 0, 0], ["F", "6i", 0.1679, 0.8321, 0.6685]], "relaxed_in": "r²SCAN+U (U = 2.4 eV on Ni)", "starting_structure": "a calculated one from the Alexandria database"}, "ground_state": {"method": "r²SCAN+U", "program": "our DFT code", "energy_above_hull_meV_per_atom": 2, "magnetic_order": "antiferromagnetic", "kind_of_order_is_decided_in_this_method": false}, "notes_on_the_results": {"notes": ["The remaining notes are on the crystal's structure and ground state.", "The magnetic order is undecided, since the lowest states are too close to rank with confidence.", "The gap depends on the order: in r²SCAN+U and on the same k-points, another state, with a net moment of 2.0 μB per formula unit, has a gap that is 0.06 eV narrower."]}, "run_times": {"this_property": ["Our DFT code, r²SCAN+U single point with Bader charges (30 atoms, 144 k-points, spin-polarised): 1.7 min on 16 vCPUs (Intel Xeon)."]}}